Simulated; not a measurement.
{"formula": "VCuZn", "space_group": "I4mm", "property": "orbital make-up of the electronic states", "method": {"name": "r²SCAN, with Löwdin's projections of the states", "program": "our DFT code", "known_error": "In our tests on 61 crystals, our DFT code and VASP agreed within 0.05 eV on a centre and 1 point on a share nine times in ten, but another choice of orbitals often changes a share by 10 to 60% of itself, and typically moves a centre by 0.1 eV, or by 0.3 for an early metal's d and 0.7 for a metal's p."}, "notes": ["Our DFT code projects the states on free atoms' orbitals, made orthogonal by Löwdin's method, and our own script averages over energy, so counts and shares are approximate.", "A shell's centre is the mean energy of the middle 80% of its filled states, over all its element's atoms, and its marks are the means around their 10% and 90% points. Its count includes its share of the bonds, so a formally empty shell has one too.", "In our tests against measurement (in arXiv:1505.05245 and arXiv:2007.11150), r²SCAN put the d states of Zn and Cd 1.6 to 3.2 eV too high.", "Energies are from the Fermi level, and states are counted down to −12 eV, or −17 for V 3d and Zn 3d. A shell may have gaps between its marks, so its centre is a mean and needn't be a level. Weight in a distant band can pull a mark far out, and the centre too.", "Densities of states are of both spins, and are converged to about 5%, except beside narrow peaks and in dips. Those at the Fermi level are averaged over about 0.1 eV, so beside a steep edge they take in its tail.", "The rest of the states lies in shells that aren't named, such as most elements' outer s, or in no orbital, as between the atoms. Most metals' empty p shells aren't projected on, so their neighbours' counts and shares take in part of that weight.", "The remaining notes are on the crystal's structure and ground state.", "r²SCAN's large moments on V made several metals' volumes over 5% too large in our tests."], "caution": "The crystal's structure or ground state is in some doubt; see the notes after the results.", "values": {"filled_shells": {"V 3d": {"electrons_per_atom": 4.1, "centre_eV": -1.49, "lower_mark_eV": -3.9, "upper_mark_eV": -0.3}, "Cu 3d": {"electrons_per_atom": 9.7, "centre_eV": -3.29, "lower_mark_eV": -4.2, "upper_mark_eV": -2.2}, "Zn 3d": {"electrons_per_atom": 10.0, "centre_eV": -7.5, "lower_mark_eV": -7.9, "upper_mark_eV": -6.9}}, "states_at_the_fermi_level_per_eV_per_atom": 0.42, "mean_states_per_eV_per_atom_in_ranges_from_the_fermi_level": {"−1.5 to 0 eV": 0.87, "−0.3 to 0 eV": 0.59, "0 to 0.3 eV": 0.4, "0 to 1.5 eV": 0.43}, "shares_at_the_fermi_level_percent": {"V 3d": 65, "Cu 3d": 8, "Zn 3d": 1, "the rest": 27}, "states_at_the_fermi_level_per_eV_per_atom_of_its_element": {"V 3d": 0.82, "Cu 3d": 0.099, "Zn 3d": 0.01}}, "structure": {"cell": {"a": 2.672, "c": 10.988}, "sites": [["V", "2a", 0, 0, 0], ["Cu", "2a", 0, 0, 0.3326], ["Zn", "2a", 0, 0, 0.6767]], "relaxed_in": "r²SCAN", "starting_structure": "a calculated one from the Alexandria database"}, "ground_state": {"method": "r²SCAN", "program": "our DFT code", "energy_above_hull_meV_per_atom": 21, "magnetic_order": "antiferromagnetic"}, "notes_on_the_results": {"notes": ["Within 1.5 eV of the Fermi level the density of states, per eV and atom and averaged over about 0.1 eV, is highest (1.27) at −0.95 eV. It stays above half of that from −1.58 to −0.18 eV, which reaches beyond those 1.5 eV. Within 1.5 eV of the Fermi level it is lowest (0.29) at +1.05 eV.", "The remaining notes are on the crystal's structure and ground state.", "Only some starts reach its moments, and DFT often gives such a metal moments that the real one lacks, so this one's may not be real.", "In its magnetic order, a distortion strains the crystal by up to 0.3%, which is averaged out in the structure that is given."]}, "run_times": {"this_property": ["Our DFT code, r²SCAN single point with density of states (6 atoms, 10×10×10 k-mesh, 5,508-point k-mesh for the density of states, spin-polarised): 26 s on 16 vCPUs (AMD EPYC)."]}}